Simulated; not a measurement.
{"formula": "In6Ga2Sn", "space_group": "C2/m", "property": "Bader charges", "method": {"name": "r²SCAN, with Bader's analysis of the density", "program": "our DFT code", "known_error": "In our tests on over 100 crystals, our DFT code's and VASP's mean charges of an element differed by 0.01 e in the median, and by about 0.3 e at most, in perchlorates, where our DFT code's match a calculation with all the electrons."}, "notes": ["A Bader charge is not an oxidation state: in a salt it's usually smaller, and in an alloy it also counts how the atoms share the space.", "Our own script averages the atoms' charges, and gives any maximum of the density on a bond between two like atoms of a non-metal or metalloid to those atoms.", "Electrons between the atoms, as in an electride, count as an atom's unless the density has a maximum there.", "The values leave out spin–orbit coupling.", "The remaining notes are on the crystal's structure and ground state.", "r²SCAN puts grey tin, the reference for Sn, about 0.1 eV per atom too far below white tin, the metal (against the real difference in Mehl et al., arXiv:2010.07168). So a metal's formation energy can be about 0.1 eV too high for each Sn atom, as our fit to measured intermetallics also finds, with a wide scatter. That changes its energy above the hull only where elemental Sn is a competing phase."], "caution": "The crystal's structure or ground state is in some doubt; see the notes after the results.", "structure": {"cell": {"a": 14.012, "b": 3.422, "c": 10.704, "beta": 117.84}, "sites": [["In", "4i", 0.0275, 0, 0.7132], ["In", "4i", 0.2552, 0, 0.1237], ["In", "4i", 0.3423, 0, 0.4601], ["Ga", "4i", 0.3525, 0, 0.747], ["Sn", "2a", 0, 0, 0]], "relaxed_in": "r²SCAN", "starting_structure": "a calculated one from the Alexandria database"}, "values": {"mean_charges_e": {"In": 0.07, "Ga": -0.16, "Sn": -0.08}, "mean_basin_volumes_Å3": {"In": 26.0, "Ga": 21.1, "Sn": 28.7}}, "ground_state": {"method": "r²SCAN", "program": "our DFT code", "energy_above_hull_meV_per_atom": 92, "magnetic_order": "none"}, "notes_on_the_results": {"notes": ["The remaining notes are on the crystal's structure and ground state.", "Started from a learned potential's guess instead, DFT relaxes the crystal into another form, with space group C2/m and 25.09 Å³ per atom, which is 9 meV per atom lower, and which the energy above the hull doesn't count."]}, "run_times": {"this_property": ["Our DFT code, r²SCAN single point with Bader charges (9 atoms, 432 k-points): 13 s on 16 vCPUs (AMD EPYC)."]}}